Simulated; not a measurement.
{"formula": "ZrCu7Al5", "space_group": "Imm2", "property": "plasma frequency and Fermi velocity", "method": {"name": "r²SCAN", "program": "The DFT code and BoltzTraP2 26.3.1", "known_error": "In our tests on 28 metals, its plasma frequencies missed the measured ones by 13% in the median and were mostly too high, most of all in the magnets Fe and FeSn, at 1.7 and 2.6 times the measured."}, "notes": ["BoltzTraP2 interpolated the bands from 200 irreducible k-points. The sums over the Fermi surface are at 300 K, without spin–orbit coupling. The plasma frequency is Drude's, unscreened. All electrons are taken to have one mean free path λ, which isn't calculated. Correlations that make electrons heavier are left out."], "values": {"plasma_frequency_eV": 4.49, "rms_fermi_velocity_1e5_m_per_s": 6.42, "resistivity_times_mean_free_path_1e-16_ohm_m2": 16.6, "lowest_plasma_frequency_eV": 3.92, "highest_plasma_frequency_eV": 5.44, "resistivity_times_mean_free_path_along_best_axis_1e-16_ohm_m2": 11.2, "resistivity_times_mean_free_path_along_worst_axis_1e-16_ohm_m2": 22.2}, "structure": {"cell": {"a": 4.891, "b": 8.462, "c": 8.51}, "sites": [["Zr", "2a", 0, 0, 0], ["Cu", "2b", 0, 0.5, 0.2908], ["Cu", "4d", 0, 0.2762, 0.5024], ["Cu", "8e", 0.2495, 0.2519, 0.7552], ["Al", "2a", 0, 0, 0.3507], ["Al", "2a", 0, 0, 0.6611], ["Al", "2b", 0, 0.5, 0.6994], ["Al", "4d", 0, 0.3434, 0.0088]], "relaxed_in": "r²SCAN", "starting_structure": "a calculated one from the Materials Project"}, "ground_state": {"method": "r²SCAN", "program": "dft", "energy_above_hull_meV_per_atom": 9, "magnetic_order": "none"}, "notes_on_the_results": {"notes": ["The plasma frequency is 5.44 eV along a, 3.96 along b and 3.92 along c, with a root mean square of 4.49. On their own k-mesh, these sums have 0.25 states per eV and atom at the Fermi level.", "The resistivity times λ is 11.2 × 10⁻¹⁶ Ω m² along a, 21.4 along b and 22.2 along c, with a harmonic mean of 16.6."]}, "run_times": {"this_property": ["r²SCAN single point with band energies, 2 runs (13 atoms, 256 k-points): 26 s (bands at 89 k-points) and 40 s (bands at 200 k-points) on 4 vCPUs.", "r²SCAN single point with band energies (13 atoms, 256 k-points, bands at 320 k-points): 3 s on one H100 GPU.", "BoltzTraP2, band interpolation and Boltzmann transport, 2 runs (13 atoms, 6 bands): 10 s (89 irreducible k-points) and 11 s (200 irreducible k-points) on 4 vCPUs (AMD EPYC).", "Together these used 5.8 vCPU-minutes and 3 s of an H100."]}}